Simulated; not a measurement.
{"formula": "Ag2Ta2O3F6", "space_group": "P2_12_12_1", "property": "spin–orbit splittings at the band edges", "method": {"name": "r²SCAN with spin–orbit coupling", "program": "dft", "known_error": "In our tests on 11 semiconductors with no atom heavier than tellurium, r²SCAN's split-off energies were typically 5% under the measured ones (in Carrier and Wei, arXiv:cond-mat/0403409), while its gaps are usually too narrow, and its spin splittings have had only one test against measurement (Sakano et al., arXiv:1205.3005)."}, "notes": ["The bands, and so the gap, were made self-consistent with spin–orbit coupling, with no atom moved.", "Coordinates of k are in the reciprocal axes of the conventional cell.", "The remaining notes are on the crystal's structure and ground state.", "r²SCAN puts Cu's and Ag's filled d levels too high, so such a compound's gap is typically 1 to 2 eV too narrow, and can close.", "With spin–orbit coupling a gap in r²SCAN is usually too narrow, so it needn't be nearer the real one than the gap without."], "caution": "The crystal's structure or ground state is in some doubt; see the notes after the results.", "structure": {"cell": {"a": 5.619, "b": 9.096, "c": 14.398}, "sites": [["Ag", "4a", -0.0346, 0.1841, 0.4024], ["Ag", "4a", 0.0373, 0.5664, 0.8281], ["Ta", "4a", 0.0548, 0.02, 0.9493], ["Ta", "4a", 0.0541, 0.273, 0.1537], ["O", "4a", -0.0602, 0.6789, 0.4638], ["O", "4a", 0.1557, 0.9308, 0.3868], ["O", "4a", 0.1621, 0.6077, 0.6348], ["F", "4a", 0.0366, 0.8304, 0.8835], ["F", "4a", 0.0568, 0.3512, 0.2832], ["F", "4a", 0.2462, 0.1157, 0.2056], ["F", "4a", 0.2222, 0.6656, 0.3022], ["F", "4a", 0.2509, 0.902, 0.0393], ["F", "4a", 0.214, 0.4319, 0.4789]], "relaxed_in": "r²SCAN", "starting_structure": "a guess, made by putting other elements into another crystal's structure, and relaxing or resizing it with learned potentials"}, "values": {"r²SCAN_gap_without_the_coupling_eV": 3.42, "r²SCAN_gap_with_the_coupling_eV": 3.19, "valence_top_at": "near k = (0.46, 0.25, 0)", "conduction_bottom_at": "Γ", "valence_spin_splitting_meV": 3, "conduction_spin_splitting_meV": 0, "conduction_spin_splitting_coefficient_α_eV_Å": 0.08}, "ground_state": {"method": "r²SCAN", "program": "dft", "energy_above_hull_meV_per_atom": 0, "magnetic_order": "none"}, "notes_on_the_results": {"notes": ["Without the coupling, neither edge is a threefold level that lies clear of the other bands, so no split-off energy is given.", "Spins at the valence edge: the band's two branches lie 2.7 meV apart. The edge lies 0.179 Å⁻¹ from the zone-boundary point k = (0.5, 0, 0), where time reversal makes them meet, and 6.2 meV higher than the band there. That is more than the splitting, so the edge has been moved by something else, and no linear coefficient describes it.", "Spins at the conduction edge: the band's two branches lie within 1 meV of each other. Near Γ they part by 2αk, with a linear coefficient α of 0.08 eV Å along [1 0 0] and next to nothing across it. The spins keep mostly to one axis, along [1 0 0]. Their component along it makes up 95% of their squared length, with each direction of k weighted by its splitting squared. Rashba's pattern makes up 0% of the spins' squared length, with the same weights.", "The remaining notes are on the crystal's structure and ground state.", "The crystal's relaxation moved far from the starting structure.", "The ground state's band edges weren't searched for again with spin–orbit coupling, so its gap with that may be too wide."]}, "run_times": {"this_property": ["r²SCAN+SOC single point with band energies (52 atoms, 12 k-points, with a search for the band edges over many further k-points): 6.3 min on 16 vCPUs (AMD EPYC)."]}}